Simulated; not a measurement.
{"formula": "Ba4PdP2", "space_group": "I-42d", "property": "Raman spectrum", "method": {"name": "harmonic modes at Γ, from force constants by displacements in r²SCAN+rVV10, and Born charges and Raman tensors by perturbation theory in r²SCAN, with Placzek's formula for a powder's areas at 532 nm and 300 K, off resonance", "program": "The DFT code, with our own scripts for the modes, their symmetries and their areas", "known_error": "In our tests on 40 insulators, half of 110 measured Raman lines were met within 1.4%, and nine in ten within 7%; the line of largest area was the one that is measured strongest in 8 of 10 crystals (whose spectra we took from memory), and no efficiency was set against a measured one."}, "notes": ["Strongest means of largest area. Widths aren't calculated, and a narrow line may stand taller.", "Only a few kinds of bond are examined in naming a mode's motion, so it may also stretch others.", "Stability away from Γ wasn't calculated."], "caution": "Some of these results are doubtful; see the notes after them.", "structure": {"cell": {"a": 9.713, "c": 9.706}, "sites": [["Ba", "16e", 0.0712, 0.1804, 0.3112], ["Pd", "4a", 0, 0, 0], ["P", "8d", 0.3744, 0.25, 0.125]], "relaxed_in": "r²SCAN+rVV10", "starting_structure": "a calculated one from the Alexandria database"}, "values": {"lines_allowed_by_symmetry": 24, "strongest_line_cm-1": 115, "strongest_line_percent_of_area": 43, "strongest_line_efficiency_1e-9_per_cm_per_sr": 12000, "total_efficiency_1e-9_per_cm_per_sr": 27000, "lines": [{"frequency_cm-1": 42, "symmetry": "E", "area_percent_of_strongest": null, "kinetic_energy_and_motion": "Ba 84%, Pd 15%"}, {"frequency_cm-1": 45, "symmetry": "B2", "area_percent_of_strongest": null, "kinetic_energy_and_motion": "Ba 97%"}, {"frequency_cm-1": 50, "symmetry": "E", "area_percent_of_strongest": 7, "kinetic_energy_and_motion": "Ba 91%"}, {"frequency_cm-1": 52, "symmetry": "B1", "area_percent_of_strongest": 4, "kinetic_energy_and_motion": "Pd 98%"}, {"frequency_cm-1": 54, "symmetry": "B2", "area_percent_of_strongest": 3, "kinetic_energy_and_motion": "Pd 78%, Ba 21%"}, {"frequency_cm-1": 64, "symmetry": "A1", "area_percent_of_strongest": 28, "kinetic_energy_and_motion": "Ba 100%"}, {"frequency_cm-1": 69, "symmetry": "E", "area_percent_of_strongest": "<1", "kinetic_energy_and_motion": "Pd 55%, Ba 43%"}, {"frequency_cm-1": 72, "symmetry": "E", "area_percent_of_strongest": 2, "kinetic_energy_and_motion": "Pd 70%, Ba 28%"}, {"frequency_cm-1": 73, "symmetry": "B2", "area_percent_of_strongest": 4, "kinetic_energy_and_motion": "Ba 93%"}, {"frequency_cm-1": 75, "symmetry": "E", "area_percent_of_strongest": 2, "kinetic_energy_and_motion": "Ba 67%, Pd 32%"}, {"frequency_cm-1": 81, "symmetry": "B1", "area_percent_of_strongest": "<1", "kinetic_energy_and_motion": "Ba 98%"}, {"frequency_cm-1": 82, "symmetry": "E", "area_percent_of_strongest": "<1", "kinetic_energy_and_motion": "Ba 92%"}, {"frequency_cm-1": 90, "symmetry": "A1", "area_percent_of_strongest": 5, "kinetic_energy_and_motion": "Ba 95%"}, {"frequency_cm-1": 94, "symmetry": "B1", "area_percent_of_strongest": 2, "kinetic_energy_and_motion": "Ba 100%"}, {"frequency_cm-1": 114, "symmetry": "E", "area_percent_of_strongest": 5, "kinetic_energy_and_motion": "Ba 99%"}, {"frequency_cm-1": 115, "symmetry": "B1", "area_percent_of_strongest": "<1", "kinetic_energy_and_motion": "Ba 98%"}, {"frequency_cm-1": 115, "symmetry": "A1", "area_percent_of_strongest": 100, "kinetic_energy_and_motion": "Ba 96%"}, {"frequency_cm-1": 131, "symmetry": "A1", "area_percent_of_strongest": 67, "kinetic_energy_and_motion": "P 91%; stretches Ba–P"}, {"frequency_cm-1": 140, "symmetry": "E", "area_percent_of_strongest": "<1", "kinetic_energy_and_motion": "P 87%; stretches Ba–P"}, {"frequency_cm-1": 150, "symmetry": "B1", "area_percent_of_strongest": "<1", "kinetic_energy_and_motion": "P 98%; stretches Ba–P"}, {"frequency_cm-1": 186, "symmetry": "E", "area_percent_of_strongest": "<1", "kinetic_energy_and_motion": "P 95%; stretches Ba–P"}, {"frequency_cm-1": 187, "symmetry": "B2", "area_percent_of_strongest": "<1", "kinetic_energy_and_motion": "P 93%; stretches Ba–P"}, {"frequency_cm-1": 193, "symmetry": "B2", "area_percent_of_strongest": "<1", "kinetic_energy_and_motion": "P 94%; stretches Ba–P"}, {"frequency_cm-1": 221, "symmetry": "E", "area_percent_of_strongest": "<1", "kinetic_energy_and_motion": "P 97%; stretches Ba–P"}], "optical_modes_by_where_symmetry_allows_them": {"Raman": "4A1 + 5B1", "Raman and infrared": "5B2 + 10E", "neither Raman nor infrared": "5A2"}, "mean_electronic_permittivity": 11.1}, "ground_state": {"method": "r²SCAN+rVV10", "program": "dft", "energy_above_hull_meV_per_atom": 0, "magnetic_order": "none"}, "notes_on_the_results": {"notes": ["Its lines under 50 cm⁻¹ aren't counted among the strongest, in the shares or in the efficiencies. They lie close to the laser's own line, and their areas go nearly as the inverse square of an unsure frequency. As calculated, and in percent of the strongest line above 50 cm⁻¹, those areas are 5 at 42 and 6 at 45 cm⁻¹.", "The line at 131 cm⁻¹ is 67% as strong as the strongest, so the calculation's error could make them change places.", "In the vibration at 115 cm⁻¹, with the largest move of an atom taken as 0.1 Å, the first-order changes of length include +0.01 to +0.06 Å for Ba–P (3.16 to 3.52 Å long, and changing most at 3.16).", "With a least direct gap of only 0.77 eV in r²SCAN+rVV10, the Raman strengths are rough, and in our test a gap of 1.2 eV gave ZnO the wrong strongest line. They grow fast as a gap narrows, so any error in the gap shows in them, and a laser of 2.33 eV that is near the real gap, or above it, gives other strengths, by resonance.", "Polar modes are given at their transverse frequencies, with only the Raman area that is scattered within about 15 cm⁻¹ of those. Their longitudinal and oblique waves scatter at other frequencies, up to 252 cm⁻¹, and are left out of the lines, the total and the shares.", "The remaining notes are on the crystal's structure and ground state.", "At its size, the gap in r²SCAN+rVV10 is typically 20 to 40% too narrow, by our tests, and can be under half the real one."]}, "run_times": {"this_property": ["r²SCAN+rVV10 finite-difference Γ-point phonons with their ground state (14 atoms, 5×5×5 k-mesh): 2.4 min on 16 vCPUs (AMD EPYC).", "r²SCAN DFPT permittivity and Born charges with their ground state (14 atoms, 5×5×5 k-mesh, further k-points of its own for the field's response): 73 s on 16 vCPUs (AMD EPYC).", "r²SCAN DFPT Raman tensors and χ⁽²⁾ with their ground state (14 atoms, 3×3×3 k-mesh, 7×7×7 k-mesh for the density and further k-points of its own for the field's response): 21 min on 16 vCPUs (AMD EPYC).", "Together these used 6.7 vCPU-hours."]}}